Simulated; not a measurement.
{"material": "amorphous SiO₂/largely crystalline HfO₂ with an oxide layer of P", "family": "dipole layers between amorphous silica and largely crystalline hafnia", "design": {"dopant": "P", "codopant": null, "share": 50}, "added_cations_1e14_per_cm2": {"P": 7.26}, "method": "Learned potentials made this structure. NEP89 quenched the two films, and PET-MAD relaxed them, and then, with every mass set to 25 u, melted the middle of the stack at 5000 K, held it at 3200 K for 4.5 ps, cooled it to 1400 K in 9 ps and then to 100 K, and relaxed it. r²SCAN at 500 eV (PAW, Γ point, dipole correction) then relaxed it for up to 12 steps, towards 0.12 eV/Å. Atoms tagged 0 stayed where the potentials put them, and those tagged 2 moved as one body. The undoped stacks' and crystalline oxides' values were calculated beforehand in the DFT code, with the same PAW files. A threshold shift is the vacuum step of a blank, which is the same stack with a layer of HfO₂, less this stack's. In trials with P alone, no chain of bonds joined the silica to the hafnia in 3 of 16 cells. The shift of such a cell is that of two separate faces with the oxide between them, and not of a bonded gate stack.", "check_against_measurements": "This method missed its check: for six elements, differences between mean shifts were 0.32 V off, where 0.25 was allowed and predicting no change gives 0.44. That supports a large change's direction, and not its size. The other quantities are unchecked. No measured shift was compared for P.", "limits": "There is no silicon channel, gate metal or fixed charge, and the layer was put at the interface by hand. The potentials have no explicit long-range electrostatics. PET-MAD's energies favour large dipoles more than r²SCAN's do, so it probably exaggerates differences between layers. The slab's free faces can set its gap. The melt's height is fixed by an assumed volume for each oxide, which the added thickness mostly repeats.", "note": "This is one small glass. Its step scatters from glass to glass by 0.6 to 1.2 V, depending on the layer, so only the mean of many is a prediction. A state's shares are as the DFT code divides it among the atoms, and another division would give other shares.", "zero_of_the_shifts": "The blank only adds HfO₂ to HfO₂, which should shift nothing, yet its vacuum step lies 0.26 ± 0.05 V from that of the stack with no layer, for an unknown cause. So the zero of these shifts is unsure by about that much, and those from the blank were mostly more negative than the measured ones.", "threshold_shift_of_all_cells_V": {"mean": -0.386, "standard_error": 0.126, "cells": 123, "mean_from_the_stack_with_no_layer": -0.117}, "r2SCAN": {"vacuum_step_hafnia_less_silica_eV": -2.013, "slab_gap_eV": 3.655, "highest_filled_state_shares": {"O": 0.92, "Si": 0.0, "Hf": 0.01, "P": 0.06}, "lowest_empty_state_shares": {"O": 0.39, "Si": 0.0, "Hf": 0.61, "P": 0.0}, "threshold_shift_V": 0.911, "largest_force_left_eV_per_angstrom": 0.444, "dopants": {"P": {"effective_coordination_number": 3.95, "oxygen_bond_angstrom": 1.549, "share_of_its_oxygens_on_Si": 0.14, "share_of_its_oxygens_on_Hf": 0.55}}, "Si_O_Si_bridges": 46, "oxygens_on_one_Si": 4, "O_O_bonds": 0}, "structure_from_the_learned_potentials": {"cell_angstrom": [10.5, 10.5, 30.0], "elements": "O Si O Si O O Si Si O Si O Si O O O O Si O O O O Si Si O O O Si O O O O O Si O O O O Si O O O O Si O O Si Si Si O O O Si O O Si O O O O O O Si Si O O O O O Si Si Si Si O O O O O Hf O Hf O Hf O O O O Hf O O O Hf O O O Hf Hf O O O O O Hf O O O Hf O O O O O Hf Hf Hf Hf Hf Hf O O Hf O O O O Hf Hf O Hf O O Hf O Hf O O O O Hf Hf Hf O O O O O O O O P O P O P O O O P O O O O P O O P O O O P P O O", "tags": "1100011110000011101010000110011010101000100101000000110010011111111111001212111211112212122112111112212212221221121221222122121222221111221212111111111111111111111111111111", "positions_angstrom": [[7.877, 8.03, 12.352], [7.077, 1.674, 12.392], [5.775, 4.204, 5.367], [0.482, 7.724, 6.01], [7.397, 4.171, 7.377], [2.808, 3.845, 9.811], [5.925, 0.807, 9.93], [3.118, 8.916, 12.314], [6.925, 3.281, 12.411], [7.151, 4.893, 5.93], [1.87, 5.605, 8.246], [2.647, 4.184, 8.256], [4.549, 8.046, 6.268], [10.038, 4.964, 7.242], [6.606, 2.2, 9.356], [6.872, 5.121, 10.264], [6.342, 6.537, 9.644], [0.224, 9.252, 5.466], [7.565, 7.616, 9.483], [6.677, 8.81, 7.381], [5.83, 1.092, 11.519], [1.114, 0.074, 5.919], [10.056, 5.0, 5.611], [2.691, 8.866, 8.172], [0.391, 0.531, 7.287], [1.011, 4.758, 11.648], [2.516, 4.159, 11.381], [0.072, 7.45, 7.586], [1.223, 1.496, 5.138], [10.126, 5.809, 9.714], [0.637, 1.02, 11.973], [8.544, 4.627, 5.106], [3.149, 9.801, 9.486], [0.797, 4.043, 5.13], [2.668, 2.634, 11.964], [3.434, 2.932, 5.422], [7.04, 10.167, 9.758], [5.918, 7.465, 6.9], [4.088, 4.281, 7.521], [10.306, 6.548, 5.128], [4.162, 7.768, 12.842], [8.363, 1.619, 7.472], [0.286, 5.98, 8.266], [8.812, 4.989, 11.926], [2.669, 10.062, 5.972], [7.192, 4.793, 11.86], [9.507, 0.617, 8.094], [7.537, 9.067, 8.727], [5.611, 6.534, 8.192], [2.092, 7.518, 5.959], [8.942, 9.605, 8.199], [4.738, 3.371, 6.324], [8.529, 1.319, 11.803], [9.869, 1.071, 9.614], [7.131, 2.637, 7.862], [1.788, 3.089, 7.384], [0.932, 7.391, 15.239], [5.706, 2.26, 7.095], [6.842, 6.506, 5.962], [6.093, 5.709, 12.676], [4.599, 0.078, 9.298], [9.804, 0.604, 11.159], [4.742, 6.423, 12.08], [5.155, 7.003, 10.628], [3.581, 5.249, 11.964], [3.039, 8.715, 10.699], [3.17, 0.054, 12.458], [2.264, 0.581, 10.032], [2.223, 1.106, 11.61], [10.169, 5.62, 11.327], [1.808, 2.898, 5.746], [3.081, 8.616, 6.606], [0.221, 0.468, 19.274], [2.05, 9.086, 24.89], [8.942, 2.868, 20.88], [5.55, 9.084, 24.886], [0.612, 5.474, 19.609], [0.171, 7.118, 20.752], [0.318, 8.43, 19.221], [3.801, 2.687, 24.452], [7.278, 0.192, 19.32], [3.972, 1.858, 20.827], [8.764, 8.065, 20.549], [2.329, 6.058, 17.313], [3.803, 4.156, 23.061], [7.303, 4.155, 23.07], [6.189, 5.479, 17.458], [2.059, 6.643, 24.834], [3.696, 8.563, 19.369], [0.3, 4.159, 23.073], [7.3, 2.682, 24.456], [2.15, 2.977, 20.981], [5.493, 0.326, 21.268], [9.05, 6.642, 24.841], [3.918, 7.004, 20.716], [0.218, 1.679, 20.81], [6.373, 7.194, 16.483], [4.443, 4.532, 17.063], [2.011, 7.954, 21.023], [2.054, 3.835, 24.882], [7.304, 1.43, 22.87], [5.324, 9.795, 19.422], [3.809, 6.684, 22.875], [0.293, 1.433, 22.875], [1.74, 8.586, 13.122], [5.553, 5.273, 23.358], [0.298, 9.405, 23.076], [7.303, 6.683, 22.879], [8.608, 2.648, 18.384], [3.799, 9.404, 23.069], [9.048, 3.834, 24.89], [9.22, 4.358, 19.285], [9.221, 1.846, 16.746], [3.802, 7.935, 24.462], [1.987, 9.612, 19.545], [0.3, 7.938, 24.469], [9.05, 5.274, 23.366], [1.955, 0.329, 21.231], [5.552, 1.39, 24.822], [7.301, 7.935, 24.466], [3.799, 1.429, 22.87], [9.089, 0.269, 21.2], [7.303, 9.402, 23.071], [5.552, 6.64, 24.835], [9.118, 9.624, 19.221], [0.299, 2.686, 24.46], [7.32, 4.456, 16.286], [5.552, 0.018, 23.353], [0.303, 6.685, 22.884], [9.048, 9.086, 24.894], [2.049, 0.022, 23.358], [5.548, 3.832, 24.882], [7.218, 6.65, 20.798], [5.811, 8.093, 20.508], [9.433, 3.416, 15.569], [9.054, 5.578, 21.157], [2.049, 1.394, 24.826], [9.049, 0.022, 23.359], [7.332, 1.641, 20.753], [2.054, 5.275, 23.36], [2.818, 4.122, 18.919], [9.047, 1.391, 24.833], [5.678, 2.75, 20.453], [5.494, 5.676, 21.312], [5.076, 0.569, 15.317], [9.696, 9.46, 11.275], [1.026, 9.955, 15.083], [7.062, 9.395, 15.454], [6.518, 0.45, 15.203], [8.968, 5.861, 14.947], [6.81, 8.63, 16.814], [7.321, 5.442, 19.131], [9.299, 8.319, 12.295], [4.392, 6.041, 18.888], [9.881, 8.818, 13.697], [0.54, 3.267, 19.456], [8.861, 4.821, 15.962], [8.001, 8.555, 17.759], [5.649, 9.333, 17.496], [10.273, 7.147, 11.914], [2.349, 5.333, 21.109], [0.816, 10.48, 16.574], [3.758, 0.629, 19.302], [9.824, 10.205, 17.004], [0.811, 8.532, 14.367], [7.43, 1.206, 16.185], [9.421, 5.114, 17.401], [7.105, 0.846, 13.803], [3.387, 5.275, 17.921], [1.704, 4.264, 20.047], [1.874, 9.874, 17.452], [0.778, 1.501, 16.436]]}, "structure_after_r2SCAN": {"cell_angstrom": [10.5, 10.5, 30.0], "elements": "O Si O Si O O Si Si O Si O Si O O O O Si O O O O Si Si O O O Si O O O O O Si O O O O Si O O O O Si O O Si Si Si O O O Si O O Si O O O O O O Si Si O O O O O Si Si Si Si O O O O O Hf O Hf O Hf O O O O Hf O O O Hf O O O Hf Hf O O O O O Hf O O O Hf O O O O O Hf Hf Hf Hf Hf Hf O O Hf O O O O Hf Hf O Hf O O Hf O Hf O O O O Hf Hf Hf O O O O O O O O P O P O P O O O P O O O O P O O P O O O P P O O", "tags": "1100011110000011101010000110011010101000100101000000110010011111111111001212111211112212122112111112212212221221121221222122121222221111221212111111111111111111111111111111", "positions_angstrom": [[7.862, 8.029, 12.263], [7.084, 1.774, 12.346], [5.775, 4.204, 5.367], [0.482, 7.724, 6.01], [7.397, 4.171, 7.377], [2.804, 3.849, 9.813], [5.915, 0.803, 9.939], [3.043, 8.936, 12.336], [6.911, 3.366, 12.349], [7.151, 4.893, 5.93], [1.87, 5.605, 8.246], [2.647, 4.184, 8.256], [4.549, 8.046, 6.268], [10.038, 4.964, 7.242], [6.592, 2.196, 9.352], [6.855, 5.164, 10.258], [6.323, 6.573, 9.644], [0.224, 9.252, 5.466], [7.56, 7.626, 9.484], [6.677, 8.81, 7.381], [5.841, 1.116, 11.528], [1.114, 0.074, 5.919], [10.056, 5.0, 5.611], [2.691, 8.866, 8.172], [0.391, 0.531, 7.287], [1.01, 4.802, 11.647], [2.507, 4.178, 11.376], [0.072, 7.45, 7.586], [1.223, 1.496, 5.138], [10.115, 5.827, 9.71], [0.615, 1.019, 11.965], [8.544, 4.627, 5.106], [3.114, 9.798, 9.501], [0.797, 4.043, 5.13], [2.632, 2.656, 11.968], [3.434, 2.932, 5.422], [7.034, 10.172, 9.752], [5.918, 7.465, 6.9], [4.088, 4.281, 7.521], [10.306, 6.548, 5.128], [4.103, 7.792, 12.834], [8.363, 1.619, 7.472], [0.286, 5.98, 8.266], [8.808, 5.064, 11.926], [2.669, 10.062, 5.972], [7.187, 4.881, 11.849], [9.507, 0.617, 8.094], [7.537, 9.067, 8.727], [5.611, 6.534, 8.192], [2.092, 7.518, 5.959], [8.942, 9.605, 8.199], [4.738, 3.371, 6.324], [8.52, 1.361, 11.764], [9.877, 1.114, 9.593], [7.131, 2.637, 7.862], [1.788, 3.089, 7.384], [0.691, 7.824, 15.452], [5.706, 2.26, 7.095], [6.842, 6.506, 5.962], [6.079, 5.782, 12.673], [4.585, 0.046, 9.348], [9.79, 0.634, 11.126], [4.713, 6.46, 12.069], [5.128, 7.049, 10.618], [3.582, 5.264, 11.946], [2.916, 8.719, 10.723], [3.134, 0.071, 12.462], [2.256, 0.604, 10.03], [2.2, 1.126, 11.605], [10.173, 5.668, 11.32], [1.808, 2.898, 5.746], [3.081, 8.616, 6.606], [0.14, 0.866, 19.043], [1.993, 9.533, 24.649], [8.933, 3.314, 20.801], [5.493, 9.531, 24.645], [0.433, 5.823, 19.372], [0.146, 7.497, 20.519], [0.263, 8.819, 19.012], [3.744, 3.134, 24.212], [7.209, 0.475, 19.106], [3.94, 2.254, 20.57], [8.743, 8.462, 20.401], [2.233, 6.948, 17.534], [3.746, 4.603, 22.821], [7.245, 4.602, 22.83], [6.019, 5.777, 17.251], [2.002, 7.09, 24.594], [3.638, 8.955, 19.156], [0.243, 4.606, 22.833], [7.243, 3.129, 24.216], [2.13, 3.416, 20.646], [5.438, 0.763, 21.02], [8.993, 7.089, 24.601], [3.858, 7.419, 20.499], [0.186, 2.078, 20.578], [6.401, 7.433, 16.291], [4.112, 5.288, 16.646], [1.951, 8.386, 20.812], [1.997, 4.282, 24.641], [7.247, 1.877, 22.63], [5.262, 10.183, 19.205], [3.752, 7.132, 22.635], [0.236, 1.88, 22.635], [1.707, 8.634, 13.238], [5.496, 5.721, 23.118], [0.241, 9.852, 22.836], [7.246, 7.13, 22.639], [8.287, 2.849, 18.507], [3.742, 9.851, 22.829], [8.991, 4.281, 24.649], [9.068, 4.686, 19.192], [9.034, 2.189, 16.761], [3.745, 8.383, 24.222], [1.927, 10.002, 19.303], [0.243, 8.385, 24.229], [8.993, 5.722, 23.125], [1.903, 0.759, 20.982], [5.495, 1.838, 24.581], [7.244, 8.382, 24.226], [3.742, 1.877, 22.63], [9.028, 0.704, 20.952], [7.246, 9.849, 22.831], [5.495, 7.087, 24.595], [9.055, 9.98, 19.054], [0.242, 3.134, 24.219], [7.114, 4.663, 16.14], [5.494, 0.465, 23.112], [0.245, 7.132, 22.644], [8.991, 9.533, 24.653], [1.992, 0.469, 23.118], [5.491, 4.28, 24.642], [7.156, 7.08, 20.559], [5.739, 8.513, 20.323], [9.041, 3.444, 15.213], [8.956, 5.983, 20.942], [1.992, 1.842, 24.586], [8.992, 0.469, 23.119], [7.322, 2.069, 20.41], [1.996, 5.722, 23.119], [2.617, 4.633, 18.526], [8.99, 1.839, 24.592], [5.624, 3.161, 20.156], [5.45, 6.092, 21.084], [5.024, 0.769, 15.183], [9.661, 9.488, 11.183], [0.832, 10.324, 14.9], [7.07, 9.658, 15.356], [6.472, 0.693, 15.159], [8.862, 5.992, 14.807], [6.802, 8.864, 16.684], [7.277, 5.871, 18.862], [9.274, 8.362, 12.217], [4.396, 6.355, 18.736], [9.799, 8.956, 13.6], [0.436, 3.624, 19.193], [8.665, 4.88, 15.729], [7.97, 8.785, 17.649], [5.604, 9.521, 17.339], [10.291, 7.208, 11.897], [2.22, 5.772, 20.809], [0.659, 10.884, 16.382], [3.707, 1.024, 19.052], [9.67, 10.586, 16.842], [0.675, 8.797, 14.387], [7.267, 1.443, 16.249], [9.356, 4.932, 17.152], [7.157, 1.107, 13.83], [3.23, 5.915, 17.738], [1.59, 4.673, 19.735], [1.748, 10.289, 17.226], [0.59, 1.902, 16.285]]}, "run_times": ["melt and quench of 2 cells with the learned potential PET-MAD, 64 runs (172 atoms): 2,562 to 6,478 s each on 4 vCPUs (AMD EPYC, Intel Xeon).", "r²SCAN relaxation, 127 runs (172 atoms): 106 to 929 s each on 16 vCPUs (AMD EPYC, Intel Xeon).", "HSE06 single point, 4 runs (172 atoms): 365 to 768 s each on 16 vCPUs (AMD EPYC, Intel Xeon)."]}